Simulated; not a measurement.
{"formula": "CrBr3", "space_group": "R-3", "property": "the optical frequencies, with the atoms that move in each", "method": {"name": "lattice dynamics at Γ, starting from the crystal as relaxed in HSE06", "program": "our DFT code", "run_in": "HSE06", "as_run": ["Our DFT code calculated the vibrations at Γ by perturbation theory in HSE06, for the relaxed crystal, in its magnetic order. The force constants come from a coarser k-mesh than usual, on which soft polar vibrations come out too soft."], "in_general": "The harmonic frequencies at the zone centre of the primitive cell are calculated in the ground state's own method and magnetic order, for a metal or an insulator. They leave out the longitudinal shift, anharmonicity and the rest of the zone, so they can't show that a crystal is stable. Against 15 or more crystals' measurements, r²SCAN's and HSE06's highest frequency was typically 2 or 3% off, more if soft. Our DFT code gives the force constants, or VASP the forces on displaced atoms, from which our own scripts take them. The scripts impose the crystal's symmetry and the acoustic sum rule, and find the modes.", "caveats": ["It is sometimes given in P3, a subgroup of this structure's R-3."]}, "notes": ["Our DFT code calculated the vibrations at Γ by perturbation theory in HSE06, for the relaxed crystal, in its magnetic order. The force constants come from a coarser k-mesh than usual, on which soft polar vibrations come out too soft."], "caution": "Some of these results are doubtful; see the notes after them.", "values": {"lowest_optical_vibration_at_Γ_in_cm⁻¹": 68, "highest_vibration_at_Γ_without_the_longitudinal_shift_in_cm⁻¹": 312}, "structure": {"cell": {"a": 6.404, "c": 21.108}, "sites": [["Cr", "6c", 0, 0, 0.1667], ["Br", "18f", -0.0248, 0.3086, 0.0989]], "relaxed_in": "HSE06", "starting_structure": "a measured one from the Crystallography Open Database"}, "notes_on_the_results": {"notes": ["Optical vibrations at Γ in cm⁻¹, each with the element that has the largest share of its kinetic energy: 68 (×2, 100% Br), 76 (98% Br), 97 (100% Br), 104 (×2, 96% Br), 118 (79% Br), 139 (×2, 90% Br), 149 (×2, 96% Br), 154 (×2, 100% Br), 178 (100% Br), 180 (100% Br), 236 (79% Cr), 253 (×2, 78% Cr), 275 (×2, 86% Cr), 312 (80% Cr). In a polar crystal these are the transverse frequencies.", "Each element's frequency in cm⁻¹, if one of its atoms moved in every primitive cell, all in step, with the other atoms held, as a root mean square over sites and directions: Cr 246 and Br 134. The root mean square of all the frequencies at Γ, with the three acoustic ones as zero, is 169 cm⁻¹."], "on_the_method": {"caveats": ["Its layers, chains or molecules are all but unbound in this functional, so its volume probably depends on where the relaxation stopped."]}}, "run_times": {"this_calculation": ["Our DFT code, HSE06 DFPT Γ-point phonons with their ground state (8 atoms, 16 k-points, spin-polarised): 7.5 min on 16 vCPUs (AMD EPYC)."]}}